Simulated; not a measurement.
{"formula": "Rb2Li3Cl5", "space_group": "Immm", "property": "spin–orbit splittings at the band edges", "method": {"name": "r²SCAN with spin–orbit coupling", "program": "dft", "known_error": "In our tests on 11 semiconductors with no atom heavier than tellurium, r²SCAN's split-off energies were typically 5% under the measured ones (in Carrier and Wei, arXiv:cond-mat/0403409), while its gaps are usually too narrow, and its spin splittings have had only one test against measurement (Sakano et al., arXiv:1205.3005)."}, "notes": ["The bands, and so the gap, were made self-consistent with spin–orbit coupling, with no atom moved.", "The crystal has an inversion, which with time reversal keeps every level twofold, so no band's spins are split.", "Coordinates of k are in the reciprocal axes of the conventional cell.", "The remaining notes are on the crystal's structure and ground state.", "The gap of a halide in r²SCAN is typically 25 to 35% too narrow, by our tests."], "structure": {"cell": {"a": 4.311, "b": 5.152, "c": 22.344}, "sites": [["Rb", "4i", 0, 0, 0.3863], ["Li", "2a", 0, 0, 0], ["Li", "4i", 0, 0, 0.2166], ["Cl", "2d", 0.5, 0, 0.5], ["Cl", "4i", 0, 0, 0.1095], ["Cl", "4j", 0.5, 0, 0.2681]], "relaxed_in": "r²SCAN", "starting_structure": "a calculated one from the Open Quantum Materials Database"}, "values": {"r²SCAN_gap_without_the_coupling_eV": 5.31, "r²SCAN_gap_with_the_coupling_eV": 5.31, "valence_top_at": "near k = (0.35, 0.47, 0.02)", "conduction_bottom_at": "Γ", "valence_spin_splitting_meV": 0, "valence_spin_splitting_coefficient_α_eV_Å": 0, "conduction_spin_splitting_meV": 0, "conduction_spin_splitting_coefficient_α_eV_Å": 0}, "ground_state": {"method": "r²SCAN", "program": "dft", "energy_above_hull_meV_per_atom": 40, "magnetic_order": "none"}, "notes_on_the_results": {"notes": ["Without the coupling, neither edge is a threefold level that lies clear of the other bands, so no split-off energy is given."]}, "run_times": {"this_property": ["r²SCAN+SOC single point with band energies (10 atoms, 48 k-points, with a search for the band edges over many further k-points): 12 s on 16 vCPUs (Intel Xeon)."]}}